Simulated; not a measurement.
{"formula": "Zr7Bi4", "space_group": "C2/m", "property": "relaxed structure and formation energy", "method": {"name": "r²SCAN", "program": "dft", "known_error": "On compounds other than oxides and halides in our tests, it missed measured formation enthalpies by 0.06 eV per atom and volumes by 1.6% on average. Its competing phases and elements may have used any of our builds. Put on one zero, their energies agreed within 0.13 meV per atom in nine of ten, but about one magnetic run in fifty ended in another state."}, "notes": ["A learned potential took the relaxation's first steps, and DFT finished it. No distortion of lower symmetry was looked for, except any that an order of spins or orbitals brings, so the crystal may be unstable against one.", "The values with spin–orbit coupling rest on a further run, with no atom moved. All the others leave it out. In our tests on four compounds of Pb, formation energies lay 0.12 eV per atom below measured enthalpies on average without the coupling, and 0.03 below with it.", "The hull is built from a list of measured and predicted phases of these elements, in the same method. Most of those were relaxed by a learned potential and then loosely by DFT, which in a few left the potential's cell as it was.", "In our tests the cohesive energies of 22 transition metals missed by 0.4 eV per atom on average, and a compound carries its elements' errors in proportion.", "Without spin–orbit coupling, which lowers free atoms of Tl, Pb, Bi and Po, the cohesive energy is too high.", "The states at the Fermi level are averaged over about 0.1 eV.", "A label such as Zr1 counts that element's sites, in the structure's order.", "The formation energy is relative to ω-Zr (lower in r²SCAN than its usual form) and rhombohedral Bi."], "values": {"formation_energy_eV_per_atom": -0.425, "energy_above_hull_meV_per_atom": 9, "cohesive_energy_eV_per_atom": 4.88, "band_gap_eV": 0.0, "states_at_fermi_level_per_eV_per_atom": 0.56, "unenhanced_sommerfeld_coefficient_mJ_per_K2_per_mol_of_atoms": 1.33, "density_g_per_cm3": 9.16, "volume_Å3_per_atom": 24.31, "magnetic_order": "none", "formation_energy_with_spin_orbit_eV_per_atom": -0.394, "band_gap_with_spin_orbit_eV": 0.0, "states_at_fermi_level_with_spin_orbit_per_eV_per_atom": 0.57, "dimensions_of_bonding": 3, "is_polar": false, "nearest_neighbours_Å": {"Zr–Bi": 2.92}, "neighbours": {"Zr1": "4 Bi (2 at 2.93 and 2 at 3.08 Å) and 4 Zr at 3.36 Å", "Zr2": "4 Bi (2 at 2.97 and 2 at 3.11 Å) and 10 Zr (4 at 3.10, 4 at 3.82 and 2 at 3.93 Å)", "Zr3": "5 Bi (1 at 2.93, 2 at 2.97 and 2 at 3.00 Å) and 2 Zr at 3.10 Å", "Zr4": "5 Bi (2 at 3.04, 2 at 3.05 and 1 at 3.18 Å) and 11 Zr at 3.33 to 4.00 Å", "Zr5": "4 Bi (2 at 2.92, 1 at 2.96 and 1 at 3.08 Å) and 6 Zr (2 at 3.22, 2 at 3.28 and 2 at 3.33 Å)", "Zr6": "5 Bi (1 at 2.94, 2 at 2.99 and 2 at 3.02 Å) and 10 Zr at 3.22 to 3.93 Å", "Zr7": "5 Bi (2 at 2.99, 2 at 3.03 and 1 at 3.20 Å) and 4 Zr (2 at 3.40 and 2 at 3.43 Å)", "Zr8": "5 Bi (2 at 3.04, 2 at 3.06 and 1 at 3.38 Å) and 9 Zr (4 at 3.28 to 3.36 and 5 at 3.76 to 3.93 Å)", "Bi1": "7 Zr at 2.93 to 3.06 Å", "Bi2 and Bi4": "9 Zr at 2.92 to 3.38 Å", "Bi3": "8 Zr at 2.96 to 3.04 Å"}, "shortest_distances_of_other_pairs_Å": {"Bi–Bi": 3.93}, "lowest_mixture_of_other_formulas": [{"formula": "Zr2Bi", "space_group": "I4/mmm", "share_of_atoms": 0.614, "formation_energy_eV_per_atom": -0.416, "structure_is_by_analogy": true}, {"formula": "Zr10Bi7", "space_group": "P-31m", "share_of_atoms": 0.386, "formation_energy_eV_per_atom": -0.463, "structure_is_by_analogy": true}], "energy_above_that_mixture_meV_per_atom": 9}, "structure": {"cell": {"a": 17.852, "b": 3.931, "c": 15.758, "beta": 104.74}, "sites": [["Zr", "2a", 0, 0, 0], ["Zr", "2d", 0, 0.5, 0.5], ["Zr", "4i", 0.0027, 0, 0.6526], ["Zr", "4i", 0.1897, 0, 0.5446], ["Zr", "4i", 0.1982, 0, 0.3041], ["Zr", "4i", 0.2115, 0, 0.7985], ["Zr", "4i", 0.3287, 0, 0.0403], ["Zr", "4i", 0.4272, 0, 0.8258], ["Bi", "4i", 0.0617, 0, 0.8442], ["Bi", "4i", 0.1717, 0, 0.1031], ["Bi", "4i", 0.3691, 0, 0.3401], ["Bi", "4i", 0.3739, 0, 0.6042]], "relaxed_in": "r²SCAN", "before_relaxation": {"source": "a calculated one from the Open Quantum Materials Database", "space_group": "C2/m", "cell": {"a": 17.909, "b": 3.915, "c": 15.796, "beta": 104.39}, "sites": [["Zr", "2a", 0, 0, 0], ["Zr", "2d", 0, 0.5, 0.5], ["Zr", "4i", 0.0009, 0, 0.6533], ["Zr", "4i", 0.1896, 0, 0.5456], ["Zr", "4i", 0.1992, 0, 0.304], ["Zr", "4i", 0.2125, 0, 0.7989], ["Zr", "4i", 0.3277, 0, 0.0405], ["Zr", "4i", 0.4275, 0, 0.8235], ["Bi", "4i", 0.0622, 0, 0.8443], ["Bi", "4i", 0.1706, 0, 0.1029], ["Bi", "4i", 0.3704, 0, 0.3388], ["Bi", "4i", 0.3724, 0, 0.6026]]}}, "notes_on_the_results": {"notes": ["Another structure of this formula, one built by analogy with a form of Zr₇Sb₄, in space group P2_1/c, lies 1 meV per atom above the crystal, which counts as a tie, and its volume is about 2% smaller.", "No lower state came from starting with parallel or opposed spins."]}, "run_times": {"relaxation_and_ground_state": ["The learned potential PET-MAD, first guess at the structure, which DFT may not use (22 atoms): 12 s on 4 vCPUs (Intel Xeon).", "r²SCAN single point, 13 runs: from 8 s (22 atoms, 80 k-points, light settings) to 2.4 min (44 atoms, 40 k-points, spin-polarised, light settings) on 16 vCPUs, summing to 9.4 min.", "r²SCAN relaxation (22 atoms, 80 k-points, 7 steps): 42 s on 16 vCPUs (Intel Xeon).", "r²SCAN single point with band energies (22 atoms, 90 k-points, bands at 131 k-points): 42 s on 16 vCPUs (AMD EPYC).", "r²SCAN single point with density of states (22 atoms, 40 k-points, 320-point k-mesh for the density of states): 19 s on 16 vCPUs (AMD EPYC).", "r²SCAN+SOC single point with density of states (22 atoms, 40 k-points, 320-point k-mesh for the density of states): 64 s on 16 vCPUs (AMD EPYC).", "Together these used 3.3 vCPU-hours."]}}